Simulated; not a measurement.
{"formula": "Y2RuIr", "space_group": "Fm-3m", "property": "relaxed structure and formation energy", "method": {"name": "r²SCAN", "program": "our DFT code", "known_error": "On alloys and other crystals with few anions or none in our tests, it missed measured formation enthalpies by 0.05 eV per atom and volumes by 1.5% on average. Its competing phases and elements may have used any of our builds. Put on one zero, their energies agreed within 0.13 meV per atom in nine of ten, but about one magnetic run in fifty ended in another state."}, "notes": ["A learned potential took the relaxation's first steps, and DFT finished it. No distortion of lower symmetry was looked for, except any that an order of spins or orbitals brings, so the crystal may be unstable against one.", "The values with spin–orbit coupling rest on a further run, with no atom moved. All the others leave it out. In our tests on six compounds, our DFT code and VASP differed by 0.01 eV per atom on average in the coupling's effect on the formation energy.", "The hull is built from a list of measured and predicted phases of these elements, in the same method. Most of those were relaxed by a learned potential and then loosely by DFT, which in a few left the potential's cell as it was.", "In our tests the cohesive energies of 22 transition metals missed by 0.4 eV per atom on average, and a compound carries its elements' errors in proportion.", "The states at the Fermi level are averaged over about 0.1 eV.", "The formation energy is relative to hcp Y (ferromagnetic in r²SCAN, unlike the real metal; the moments lower that metal by about 40 meV per Y atom), hcp Ru and fcc Ir.", "Our list of phases has no other structure of this formula, so none was compared.", "The relaxed crystal is itself among the listed phases, one from the Materials Project."], "values": {"formation_energy_eV_per_atom": -0.614, "energy_above_hull_meV_per_atom": 31, "cohesive_energy_eV_per_atom": 6.03, "band_gap_eV": 0.0, "states_at_fermi_level_per_eV_per_atom": 0.45, "unenhanced_sommerfeld_coefficient_mJ_per_K2_per_mol_of_atoms": 1.06, "density_g_per_cm3": 9.94, "volume_Å3_per_atom": 19.68, "magnetic_order": "none", "formation_energy_with_spin_orbit_eV_per_atom": -0.603, "band_gap_with_spin_orbit_eV": 0.0, "states_at_fermi_level_with_spin_orbit_per_eV_per_atom": 0.45, "dimensions_of_bonding": 3, "is_polar": false, "nearest_neighbours_Å": {"Y–Ir": 2.95, "Y–Ru": 2.95}, "neighbours": {"Y": "4 Ru at 2.95 Å, 4 Ir at 2.95 Å and 6 Y at 3.40 Å", "Ru": "8 Y at 2.95 Å and 6 Ir at 3.40 Å", "Ir": "8 Y at 2.95 Å and 6 Ru at 3.40 Å"}, "lowest_mixture_of_other_formulas": [{"formula": "Y5Ir3", "space_group": "P4/ncc", "share_of_atoms": 0.571, "formation_energy_eV_per_atom": -0.832, "structure_is_from": "the Materials Project"}, {"formula": "YRu2", "space_group": "P6_3/mmc", "share_of_atoms": 0.214, "formation_energy_eV_per_atom": -0.314, "structure_is_from": "the Materials Project"}, {"formula": "Y2Ru3Ir", "space_group": "P6_3/mmc", "share_of_atoms": 0.214, "formation_energy_eV_per_atom": -0.479, "structure_is_by_analogy": true}], "energy_above_that_mixture_meV_per_atom": 31}, "structure": {"cell": {"a": 6.803}, "sites": [["Y", "8c", 0.25, 0.25, 0.25], ["Ru", "4a", 0, 0, 0], ["Ir", "4b", 0.5, 0.5, 0.5]], "relaxed_in": "r²SCAN", "before_relaxation": {"source": "a calculated one from the Materials Project", "space_group": "Fm-3m", "cell": {"a": 6.848}, "sites": [["Y", "8c", 0.25, 0.25, 0.25], ["Ru", "4a", 0, 0, 0], ["Ir", "4b", 0.5, 0.5, 0.5]]}}, "notes_on_the_results": {"notes": ["No lower state came from starting with parallel or opposed spins."]}, "run_times": {"relaxation_and_ground_state": ["The learned potential PET-MAD, first guess at the structure, which DFT may not use (4 atoms): 12 s on 4 vCPUs (AMD EPYC).", "Our DFT code, r²SCAN single point, 8 runs: from 5 s (4 atoms, 432 k-points, spin-polarised, light settings) to 17 s (8 atoms, 256 k-points, spin-polarised, light settings) on 4 vCPUs, summing to 64 s.", "Our DFT code, r²SCAN relaxation, 2 runs (4 atoms): 9 s (8×8×8 k-mesh, 4 steps) and 13 s (14×14×14 k-mesh, 5 steps) on 4 vCPUs.", "Our DFT code, r²SCAN single point with band energies (4 atoms, 8×8×8 k-mesh, bands at 108 k-points): 9 s on 4 vCPUs (AMD EPYC).", "Our DFT code, r²SCAN single point with density of states (4 atoms, 12×12×12 k-mesh): 11 s on 4 vCPUs (AMD EPYC).", "Our DFT code, r²SCAN+SOC single point with density of states (4 atoms, 12×12×12 k-mesh): 7 s on 16 vCPUs (AMD EPYC).", "Together these used 9.7 vCPU-minutes."]}}